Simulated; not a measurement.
{"formula": "MgRh4Sn3", "space_group": "I4/mmm", "property": "optical response and colour of a metal", "method": {"name": "r²SCAN", "program": "dft", "known_error": "In our tests on 21 metals, its reflectance near 633 nm missed the measured one by 4 percentage points in the median, but by 19 to 28 in copper, TiN and AuAl₂, and in an earlier test by 38 in VN."}, "notes": ["The spectrum is that of independent particles, without local fields or spin–orbit coupling. The free electrons' damping isn't calculated, but taken as 0.1 eV. The transitions between bands are smeared by 0.1 eV, and their lifetimes, which would smooth peaks and dips, are left out.", "A reflectance is a flat surface's at normal incidence, and the colour is that of its mirror reflection in daylight. They and ε are means over polarisations. The film is free-standing and has that mean ε, and the sunlight is AM1.5G. The sphere is far smaller than the wavelength, and a value for a range is a mean over photon energy.", "The lowest plasmon is taken as the first energy at which ε₁ rises through zero with an ε₂ under 2, or under 5 if that zero is sharp. The strongest peak of energy loss can lie far higher. Over 8 eV ε₁ often grazes zero, so the plasmon can be many eV wide, and another zero could have counted. Its energy hasn't been tested against measurement."], "structure": {"cell": {"a": 4.35, "c": 13.765}, "sites": [["Mg", "2a", 0, 0, 0], ["Rh", "8g", 0, 0.5, 0.1264], ["Sn", "2b", 0, 0, 0.5], ["Sn", "4e", 0, 0, 0.2467]], "relaxed_in": "r²SCAN", "starting_structure": "a calculated one from the Alexandria database"}, "values": {"unscreened_plasma_energy_of_free_electrons_eV": 4.84, "least_unscreened_plasma_energy_over_polarisations_eV": 4.18, "polarisation_of_plasmon_and_onset": "along c", "lowest_plasmon_eV": 16.97, "interband_onset_eV": null, "reflectance_percent": {"450 nm": 45, "550 nm": 47, "633 nm": 46, "650 nm": 46}, "permittivity_at_633_nm": {"ε1": 2.2, "ε2": 13}, "interband_ε2": {"0.5 eV": 74, "0.75 eV": 33, "1 eV": 18, "1.25 eV": 14, "1.5 eV": 14, "2 eV": 13, "3 eV": 11, "5 eV": 7.6}, "colour_CIELAB": {"L*": 74, "a*": -1, "b*": 1, "C*": 1}, "sunlight_absorbed_by_an_opaque_piece_percent": 43, "daylight_through_a_10_nm_film_percent": 31, "width_of_hyperbolic_range_eV": 0.0, "absorption_of_a_small_sphere_in_water_um2_per_um3": {"400 to 700 nm": 19, "700 to 1350 nm": 7.4}, "mean_interband_ε2_from_800_to_2500_nm": 27}, "ground_state": {"method": "r²SCAN", "program": "dft", "energy_above_hull_meV_per_atom": 98, "magnetic_order": "none"}, "notes_on_the_results": {"notes": ["The free electrons' plasma energy is 4.84 eV (4.2 across c and 5.9 along c). The plasmon is given for light polarised along c, where the crystal conducts best. That polarisation's ε₁ first rises through zero at 3.21 eV, but with an ε₂ of 9.5 that is too damped to count as a plasmon. The lowest zero that is sharp, or has little loss, is the plasmon at 16.97 eV.", "Up to 8 eV, the mean ε₂ of the transitions between bands has a local peak of 12 at 5.8 eV. For light polarised along c, the ε₂ of the transitions between bands is already over 1 at 0.3 eV, the lowest energy that is looked at, so no onset is given. A clear window, in which it stays under 1 just above the plasmon, is looked for only where the plasmon lies under 5 eV.", "At 633 nm, by axis, ε is 4.8 + 15i across c and −2.8 + 11i along c. Depending on the polarisation, it reflects 44% across c and 49% along c, a contrast of 5 points.", "Between 0.5 and 5 eV, a small sphere of it in water absorbs with its most prominent peak at 4.16 eV, where its cross-section for each volume is 39 μm² per μm³ and ε is 0.88 + 6.9i for the polarisation that absorbs most. The sphere's plasmon needs ε₁ near −3.5 and a small ε₂.", "From 1.44 eV to 2.91 eV, ε₁ is negative for one polarisation and positive for another, and that is the widest of several such stretches. But to count as hyperbolic it has to be larger in size than ε₂ in both, and no such range is 0.05 eV wide. Within that stretch it comes nearest at 1.92 eV, where ε is 4.7 + 14i across c and −3.5 + 10i along c."]}, "run_times": {"this_property": ["r²SCAN single point with independent-particle optics (8 atoms, 512 k-points, 122 bands, k·p interpolation between the k-points): 2.2 min on 4 vCPUs (Intel Xeon)."]}}